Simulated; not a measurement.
{"formula": "CaZr(AsO4)2", "space_group": "I-4m2", "property": "band gap", "method": {"name": "HSE06, without phonons or spin–orbit coupling, but for the values that name the coupling", "program": "dft"}, "notes": ["Coordinates of k are in the reciprocal axes of the conventional cell."], "structure": {"cell": {"a": 6.945, "c": 6.153}, "sites": [["Ca", "2a", 0, 0, 0], ["Zr", "2c", 0, 0.5, 0.25], ["As", "2b", 0, 0, 0.5], ["As", "2d", 0, 0.5, 0.75], ["O", "8i", 0.1916, 0, 0.6693], ["O", "8i", 0.3234, 0, 0.0622]], "relaxed_in": "r²SCAN", "starting_structure": "a calculated one, made by putting other elements into a structure from the Materials Project or the Crystallography Open Database and relaxing it with the learned potential PET-OMat"}, "values": {"band_gap_eV": 5.74, "gap_type": "direct", "valence_top_at": "Γ", "conduction_bottom_at": "Γ", "least_direct_gap_eV": 5.74, "band_gap_with_spin_orbit_eV": 5.74}, "ground_state": {"method": "r²SCAN", "program": "dft", "energy_above_hull_meV_per_atom": 9, "band_gap_eV": 4.49, "magnetic_order": "none"}, "notes_on_the_results": {"notes": ["The valence bands are as high at a point near k = (0, 0, 0.23), to within 0.01 eV.", "Spin–orbit coupling doesn't change the gap in r²SCAN on this structure, and so is taken not to change HSE06's."], "on_the_method": {"known_error": "In our tests on crystals other than halides to which it gave 4 to 6 eV, HSE06 missed 14 measured band gaps by 0.4 eV on average, nearly always too narrow, and 28 edges of absorption by as much, either way."}}, "run_times": {"this_property": ["HSE06 single point with band energies (12 atoms, 32 k-points, bands at 3 k-points): 20 s on 16 vCPUs (AMD EPYC).", "r²SCAN+SOC single point with band energies (12 atoms, 4×4×4 k-mesh, with a search for the band edges over many further k-points): 18 s on 16 vCPUs (AMD EPYC).", "Together these used 10 vCPU-minutes.", "Of these, the runs added for a study of the band edges with spin–orbit coupling (methods run: r²SCAN+SOC) used 4.8 vCPU-minutes.", "A calculation may also rest on runs that weren't added for it."]}}